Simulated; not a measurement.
{"material": "amorphous B₆₁C₂₁N₁₈ at 2.033 g/cm³", "nominal_atomic_percent": {"B": 61.0, "C": 21.0, "N": 18.0}, "how_its_cells_were_made": "Learned potentials (NEPs) cooled 6 melts of about 100 atoms (starting temperature 3200 to 3700 K) at 7 to 32 K/ps, at the stated density. Of several coolings of each, the amorphous one of lowest energy was annealed by the learned potential PET-MAD. The amorphous ones were 6 from NEP89. VASP, in r²SCAN+rVV10 without spin, then relaxed each glass's atoms at 0 K. Springs hindered gas molecules from forming while it was hot. The density is an input. So fast a quench leaves far more dangling bonds than a real film has, and the composition may really crystallise or unmix.", "cell": "Number 1 of 6. One cell's values scatter about the glass's.", "atoms_in_the_cell": {"B": 60, "C": 21, "N": 18}, "structure": {"method": "A learned potential's quench, last relaxed in r²SCAN+rVV10 by our DFT code.", "cubic_cell_side_angstrom": 9.802, "positions_angstrom": {"B": [[8.94, 2.34, 8.6], [2.08, 8.92, 0.76], [0.12, 6.49, 2.64], [6.09, 4.62, 3.62], [5.8, 1.08, 2.72], [1.37, 1.23, 4.24], [2.81, 1.84, 8.0], [8.09, 8.65, 5.63], [0.46, 1.29, 6.75], [7.73, 1.24, 6.65], [0.94, 0.3, 8.78], [1.44, 3.23, 9.49], [7.87, 3.54, 0.35], [7.8, 8.28, 0.7], [1.52, 1.58, 1.61], [8.88, 5.58, 3.76], [4.6, 6.37, 5.16], [3.62, 7.2, 7.25], [6.55, 2.42, 0.82], [9.46, 0.82, 0.69], [4.5, 9.37, 4.28], [8.87, 1.38, 4.72], [9.39, 7.5, 5.75], [9.24, 5.44, 8.26], [8.94, 3.82, 3.13], [7.57, 4.85, 2.85], [5.35, 2.08, 8.12], [3.1, 4.8, 4.08], [4.21, 7.81, 1.77], [4.59, 3.95, 4.28], [0.25, 4.9, 5.6], [7.19, 6.4, 5.24], [2.81, 9.54, 2.88], [3.3, 6.99, 9.7], [8.19, 3.98, 8.43], [9.32, 6.46, 9.59], [3.93, 3.02, 0.16], [5.48, 6.27, 8.8], [0.63, 4.49, 4.0], [6.04, 7.38, 6.74], [6.27, 3.93, 9.66], [8.05, 6.36, 2.16], [8.07, 6.81, 8.19], [7.14, 3.06, 3.41], [5.85, 8.23, 2.31], [9.45, 3.13, 1.48], [8.54, 5.07, 6.62], [8.72, 8.16, 9.15], [1.44, 7.89, 8.39], [6.58, 3.35, 6.38], [6.4, 0.17, 4.67], [8.35, 1.91, 0.53], [4.47, 5.25, 0.95], [9.16, 8.02, 7.35], [5.05, 1.17, 6.45], [8.58, 4.67, 1.48], [0.23, 3.82, 8.35], [4.9, 3.65, 2.53], [2.69, 7.37, 3.94], [2.26, 3.88, 2.04]], "C": [[1.31, 7.69, 6.01], [2.01, 1.03, 2.98], [9.45, 6.03, 1.26], [8.41, 2.53, 3.92], [7.19, 7.66, 1.83], [6.34, 1.88, 6.93], [8.72, 6.04, 5.33], [1.15, 7.32, 3.5], [3.76, 3.91, 1.47], [0.8, 7.76, 4.76], [2.11, 7.51, 7.08], [1.18, 3.1, 1.21], [1.11, 0.38, 0.6], [0.13, 8.8, 8.4], [5.91, 5.56, 4.89], [6.02, 2.49, 2.39], [5.74, 9.53, 3.2], [5.81, 4.02, 5.18], [7.81, 0.33, 5.29], [5.38, 2.6, 9.54], [0.31, 4.66, 7.06]], "N": [[4.1, 6.76, 8.55], [0.51, 1.28, 5.29], [7.54, 4.12, 7.08], [1.53, 1.11, 7.72], [4.11, 1.62, 7.44], [6.93, 7.77, 5.64], [4.67, 7.24, 6.28], [3.36, 6.17, 4.43], [2.78, 2.79, 9.09], [5.11, 0.31, 5.33], [5.59, 5.23, 0.01], [2.13, 7.82, 9.63], [8.94, 1.52, 7.36], [3.84, 6.56, 1.18], [3.28, 8.69, 4.04], [3.21, 8.93, 1.65], [6.55, 6.84, 7.99], [1.93, 4.33, 3.38]]}}, "density": {"method": "It's an input.", "g_per_cm3": 2.03}, "pressure": {"method": "The static pressure at that density, in r²SCAN+rVV10 by our DFT code.", "known_error": "It was within 1.5 GPa of VASP's in 19 films. It depends on the quench, and isn't a prediction of a deposited film's stress.", "gpa": -1.1}, "thermal_conductivity": {"method": "Calculated by the harmonic theory of Allen and Feldman, in r²SCAN+rVV10 without spin, by our plane-wave PAW DFT code. That relaxed the cell's atoms again at its volume, to 0.003 eV/Å, and found its force constants by perturbation theory, at 500 eV and the k-point (¼, ¼, ¼). They were interpolated to 4×4×4 wavevectors, with the long-ranged forces of the Born charges. A mode's diffusivity sums its couplings to the others by the heat flux, and we gave that sum's delta function a Gaussian's standard deviation of 2.2 meV, which is four spacings of the lower half of the modes. The modes have Bose–Einstein statistics, and the structure is frozen at every temperature. Anharmonicity, the long free paths of sound waves, any electrons' heat and a film's interfaces are left out.", "known_error": "It failed its check, and can read far too low. For 17 films of silicon nitride, silicon and carbon at room temperature, it gave a median 0.7 of the measured value, and 0.4 to 1.0 for eight in ten. It told them apart no better than one constant does. Hydrogenated silicon came out at a third of the measured value, and a bulk diamond-like carbon at under a tenth. Three carbon films read 0.8 to 1.5 at room temperature, and 0.4 to 0.9 at 100 K.", "cautions": ["Some of these results are doubtful; see the notes after them."], "at_300_k_w_per_m_k": 1.42, "along_x_y_and_z_at_300_k_w_per_m_k": [1.69, 1.07, 1.49], "by_temperature_w_per_m_k": {"100 K": 0.417, "150 K": 0.716, "200 K": 0.993, "250 K": 1.23, "300 K": 1.42, "400 K": 1.69, "500 K": 1.87, "600 K": 1.98}, "notes_on_the_results": {"cautions": ["In this cell, halving or doubling the Gaussian changes the value at 100 K by 18%."]}}, "dielectric_response": {"method": "Perturbation theory in r²SCAN+rVV10 by our DFT code, on a shifted 2×2×2 mesh, with the ions' part from the harmonic modes at Γ. One soft mode can dominate that part in a cell.", "known_error": "These weren't checked against measurements, and defect levels in a quenched cell's gap can inflate them. In 16 cells the electronic constant was a median 7% above that of a method in VASP, and the static one 11%.", "electronic_dielectric_constant": 8.2, "static_dielectric_constant": 11.6, "mean_born_charges_e": {"B": 1.33, "C": -1.59, "N": -2.56}}, "run_times": ["r²SCAN+rVV10 relaxation, perturbation theory with a field and Allen–Feldman sums in our DFT code (99 atoms): 447 s on 16 vCPUs (AMD EPYC)."]}